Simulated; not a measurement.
{"series": "the reactions of one O vacancy (at O123, a vacancy of O) in a stack of amorphous Al₂O₃ on amorphous InGaZn₄O₇, by the reagent", "what_changes": "the reagent", "about": "These values are gathered from the members' own records, and the series may have further members that aren't given here. A pair of members is compared in the methods that have both. The methods disagree on it if two put it in opposite orders, each by more than any stated margin, and it's otherwise too close to tell if one is within that margin. Signs are counted likewise. A percentage is null where the mean size is within the margin. Agreement between methods doesn't show that they're right.", "quantities": [{"quantity": "the barrier from the start, in eV", "methods_and_checks": ["Plane-wave PAW DFT, with waves that fade out about a cutoff of 510 eV and end at 561, the one k-point (¼, ¼, ¼) and 0.01 eV of Gaussian smearing. A learned potential proposed each route, and r²SCAN and HSE06 each relaxed its ends and its elastic band, unless a member's note says otherwise. The other hybrids are single points on HSE06's path, and the other functionals on r²SCAN's. Each member has its own lowest route, so the partner atoms can differ, as well as what the series changes. A route has a start and an end. Each is this route's own local minimum, with the reactants or the products side by side, and their lowest form can lie well under it. Against 10 measured activation energies of H₂'s reaction with dangling bonds and of the H's loss, with zero-point terms, HSE06 was 0.35 eV off on average (16% of their size). That missed our marks, but beat predicting no change between like cases. The others' mean misses were: HISS 0.36 eV (17%), r²SCAN 0.39 eV (18%). At the Si and Ge of a channel, its barriers counted from H₂ in the gas were on average 0.33 eV too low (21%), and its energies to free an H atom 0.48 eV too high (18%). Some of the measured barriers count from H₂ dissolved in the oxide, which could move that first error by 0.1 eV (6%) either way. Those are all in Si, SiGe, SiC or SiO₂, and no other material's, passivant's or step's energy was checked."], "members": [{"member": "H that leaves", "note": "The step is H in the O vacancy → the vacancy + H on a nearby anion, in a cell of charge +1. The two paths differ in whether Zn28–Zn52 changes, so some of the functionals' spread may come from that. ", "HSE06": 1.58, "HISS": 1.88, "r²SCAN": 1.52}, {"member": "a proton that strips its H", "note": "The step is H in the O vacancy + H on a nearby anion → the vacancy + H₂, in a cell of charge +2. In r²SCAN another route's start, with the reactants placed otherwise, lies 0.45 eV under this one's, so the barrier from there is that much higher. The two paths differ in whether Ga3–O77, Ga4–O114 and Zn52–O77 change, so some of the functionals' spread may come from that.", "HSE06": 1.4, "HISS": 1.43, "r²SCAN": 1.31}], "agreement": {"margin": 0.05, "all methods": {"on_each_member's_sign": {"agree": 2, "disagree": 0}, "on_each_pair's_order": {"agree": 1, "disagree": 0}}, "HISS against HSE06": {"on_each_member's_sign": {"agree": 2, "disagree": 0}, "on_each_pair's_order": {"agree": 1, "disagree": 0}, "mean_difference": 0.165, "mean_absolute_difference_as_percent_of_the_mean_size": 11.1, "mean_absolute_difference_in_changes_between_members_as_percent_of_their_mean_size": 150.0}, "r²SCAN against HSE06": {"on_each_member's_sign": {"agree": 2, "disagree": 0}, "on_each_pair's_order": {"agree": 1, "disagree": 0}, "mean_difference": -0.075, "mean_absolute_difference_as_percent_of_the_mean_size": 5.0, "mean_absolute_difference_in_changes_between_members_as_percent_of_their_mean_size": 16.7}}}, {"quantity": "the reverse barrier, in eV", "methods_and_checks": ["Plane-wave PAW DFT, with waves that fade out about a cutoff of 510 eV and end at 561, the one k-point (¼, ¼, ¼) and 0.01 eV of Gaussian smearing. A learned potential proposed each route, and r²SCAN and HSE06 each relaxed its ends and its elastic band, unless a member's note says otherwise. The other hybrids are single points on HSE06's path, and the other functionals on r²SCAN's. Each member has its own lowest route, so the partner atoms can differ, as well as what the series changes. A route has a start and an end. Each is this route's own local minimum, with the reactants or the products side by side, and their lowest form can lie well under it. Against 10 measured activation energies of H₂'s reaction with dangling bonds and of the H's loss, with zero-point terms, HSE06 was 0.35 eV off on average (16% of their size). That missed our marks, but beat predicting no change between like cases. The others' mean misses were: HISS 0.36 eV (17%), r²SCAN 0.39 eV (18%). At the Si and Ge of a channel, its barriers counted from H₂ in the gas were on average 0.33 eV too low (21%), and its energies to free an H atom 0.48 eV too high (18%). Some of the measured barriers count from H₂ dissolved in the oxide, which could move that first error by 0.1 eV (6%) either way. Those are all in Si, SiGe, SiC or SiO₂, and no other material's, passivant's or step's energy was checked."], "members": [{"member": "H that leaves", "note": "The step is H in the O vacancy → the vacancy + H on a nearby anion, in a cell of charge +1. The two paths differ in whether Zn28–Zn52 changes, so some of the functionals' spread may come from that. ", "HSE06": 1.62, "HISS": 1.64, "r²SCAN": 1.57}, {"member": "a proton that strips its H", "note": "The step is H in the O vacancy + H on a nearby anion → the vacancy + H₂, in a cell of charge +2. In r²SCAN another route's start, with the reactants placed otherwise, lies 0.45 eV under this one's, so the barrier from there is that much higher. The two paths differ in whether Ga3–O77, Ga4–O114 and Zn52–O77 change, so some of the functionals' spread may come from that.", "HSE06": 0.32, "HISS": 0.41, "r²SCAN": 0.25}], "agreement": {"margin": 0.05, "all methods": {"on_each_member's_sign": {"agree": 2, "disagree": 0}, "on_each_pair's_order": {"agree": 1, "disagree": 0}}, "HISS against HSE06": {"on_each_member's_sign": {"agree": 2, "disagree": 0}, "on_each_pair's_order": {"agree": 1, "disagree": 0}, "mean_difference": 0.055, "mean_absolute_difference_as_percent_of_the_mean_size": 5.7, "mean_absolute_difference_in_changes_between_members_as_percent_of_their_mean_size": 5.4}, "r²SCAN against HSE06": {"on_each_member's_sign": {"agree": 2, "disagree": 0}, "on_each_pair's_order": {"agree": 1, "disagree": 0}, "mean_difference": -0.06, "mean_absolute_difference_as_percent_of_the_mean_size": 6.2, "mean_absolute_difference_in_changes_between_members_as_percent_of_their_mean_size": 1.5}}}, {"quantity": "the reaction energy, in eV", "methods_and_checks": ["Plane-wave PAW DFT, with waves that fade out about a cutoff of 510 eV and end at 561, the one k-point (¼, ¼, ¼) and 0.01 eV of Gaussian smearing. A learned potential proposed each route, and r²SCAN and HSE06 each relaxed its ends and its elastic band, unless a member's note says otherwise. The other hybrids are single points on HSE06's path, and the other functionals on r²SCAN's. Each member has its own lowest route, so the partner atoms can differ, as well as what the series changes. A route has a start and an end. Each is this route's own local minimum, with the reactants or the products side by side, and their lowest form can lie well under it. Against 10 measured activation energies of H₂'s reaction with dangling bonds and of the H's loss, with zero-point terms, HSE06 was 0.35 eV off on average (16% of their size). That missed our marks, but beat predicting no change between like cases. The others' mean misses were: HISS 0.36 eV (17%), r²SCAN 0.39 eV (18%). At the Si and Ge of a channel, its barriers counted from H₂ in the gas were on average 0.33 eV too low (21%), and its energies to free an H atom 0.48 eV too high (18%). Some of the measured barriers count from H₂ dissolved in the oxide, which could move that first error by 0.1 eV (6%) either way. Those are all in Si, SiGe, SiC or SiO₂, and no other material's, passivant's or step's energy was checked."], "members": [{"member": "H that leaves", "note": "The step is H in the O vacancy → the vacancy + H on a nearby anion, in a cell of charge +1. The two paths differ in whether Zn28–Zn52 changes, so some of the functionals' spread may come from that. ", "HSE06": -0.04, "HISS": 0.23, "r²SCAN": -0.05}, {"member": "a proton that strips its H", "note": "The step is H in the O vacancy + H on a nearby anion → the vacancy + H₂, in a cell of charge +2. In r²SCAN another route's start, with the reactants placed otherwise, lies 0.45 eV under this one's, so the barrier from there is that much higher. The two paths differ in whether Ga3–O77, Ga4–O114 and Zn52–O77 change, so some of the functionals' spread may come from that.", "HSE06": 1.09, "HISS": 1.02, "r²SCAN": 1.06}], "agreement": {"margin": 0.05, "all methods": {"on_each_member's_sign": {"agree": 1, "disagree": 0, "too_close_to_tell": 1}, "on_each_pair's_order": {"agree": 1, "disagree": 0}}, "HISS against HSE06": {"on_each_member's_sign": {"agree": 1, "disagree": 0, "too_close_to_tell": 1}, "on_each_pair's_order": {"agree": 1, "disagree": 0}, "mean_difference": 0.1, "mean_absolute_difference_as_percent_of_the_mean_size": 30.1, "mean_absolute_difference_in_changes_between_members_as_percent_of_their_mean_size": 30.1}, "r²SCAN against HSE06": {"on_each_member's_sign": {"agree": 1, "disagree": 0, "too_close_to_tell": 1}, "on_each_pair's_order": {"agree": 1, "disagree": 0}, "mean_difference": -0.02, "mean_absolute_difference_as_percent_of_the_mean_size": 3.5, "mean_absolute_difference_in_changes_between_members_as_percent_of_their_mean_size": 1.8}}}]}